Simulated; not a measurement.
{"material": "amorphous SiO₂/largely crystalline HfO₂ with an oxide layer of 75% Cs and 25% Ga", "family": "dipole layers between amorphous silica and largely crystalline hafnia", "design": {"dopant": "Ga", "codopant": "Cs", "share": 75}, "added_cations_1e14_per_cm2": {"Cs": 5.44, "Ga": 1.81}, "method": "Learned potentials made this structure. NEP89 quenched the two films, and PET-MAD relaxed them, and then, with every mass set to 25 u, melted the middle of the stack at 5000 K, held it at 3200 K for 4.5 ps, cooled it to 1400 K in 9 ps and then to 100 K, and relaxed it. r²SCAN at 500 eV (PAW, Γ point, dipole correction) then relaxed it for up to 12 steps, towards 0.12 eV/Å. Atoms tagged 0 stayed where the potentials put them, and those tagged 2 moved as one body. The undoped stacks' and crystalline oxides' values were calculated beforehand in the DFT code, with the same PAW files. A threshold shift is the vacuum step of a blank, which is the same stack with a layer of HfO₂, less this stack's.", "check_against_measurements": "This method missed its check: for six elements, differences between mean shifts were 0.32 V off, where 0.25 was allowed and predicting no change gives 0.44. That supports a large change's direction, and not its size. The other quantities are unchecked. No measured shift was compared for Cs. No measured shift was compared for Ga.", "limits": "There is no silicon channel, gate metal or fixed charge, and the layer was put at the interface by hand. The potentials have no explicit long-range electrostatics. PET-MAD's energies favour large dipoles more than r²SCAN's do, so it probably exaggerates differences between layers. The slab's free faces can set its gap. The melt's height is fixed by an assumed volume for each oxide, which the added thickness mostly repeats.", "note": "This is one small glass. Its step scatters from glass to glass by 0.6 to 1.2 V, depending on the layer, so only the mean of many is a prediction. A state's shares are as the DFT code divides it among the atoms, and another division would give other shares.", "zero_of_the_shifts": "The blank only adds HfO₂ to HfO₂, which should shift nothing, yet its vacuum step lies 0.26 ± 0.05 V from that of the stack with no layer, for an unknown cause. So the zero of these shifts is unsure by about that much, and those from the blank were mostly more negative than the measured ones.", "threshold_shift_of_all_cells_V": {"mean": -1.679, "standard_error": 0.126, "cells": 123, "mean_from_the_stack_with_no_layer": -1.419}, "r2SCAN": {"vacuum_step_hafnia_less_silica_eV": -0.544, "slab_gap_eV": 4.241, "highest_filled_state_shares": {"O": 0.88, "Si": 0.0, "Hf": 0.05, "Ga": 0.0, "Cs": 0.07}, "lowest_empty_state_shares": {"O": 0.58, "Si": 0.09, "Hf": 0.15, "Ga": 0.01, "Cs": 0.17}, "threshold_shift_V": -1.005, "largest_force_left_eV_per_angstrom": 0.521, "dopants": {"Cs": {"effective_coordination_number": 5.92, "oxygen_bond_angstrom": 3.076, "share_of_its_oxygens_on_Si": 0.55, "share_of_its_oxygens_on_Hf": 0.55}, "Ga": {"effective_coordination_number": 4.76, "oxygen_bond_angstrom": 1.893, "share_of_its_oxygens_on_Si": 0.4, "share_of_its_oxygens_on_Hf": 0.6}}, "Si_O_Si_bridges": 44, "oxygens_on_one_Si": 8, "O_O_bonds": 0}, "structure_from_the_learned_potentials": {"cell_angstrom": [10.5, 10.5, 30.0], "elements": "O O Si O O O O O O O Si O O O Si Si O O Si Si O O Si Si O O Si O Si Si O Si Si Si Si Si O Si Si O Si O Si O O O O O Si O O O O O O Si O O O O O O O Si O O Si O O O O O Hf O O Hf O O O O O Hf Hf Hf O Hf O O O O Hf O O O Hf O O Hf Hf O O O O O O O Hf O O O Hf Hf Hf O O O O O O O O Hf O O O Hf Hf Hf O Hf O Hf O O Hf O O O O Hf Hf Hf O O Ga Ga O Cs O Cs O Cs O Cs Cs O Cs O", "tags": "01011101001011010000100101111100011100000000010100001111011111011111100021121221221111222221221111221121121221112112212122112112122221121122122111111111111111", "positions_angstrom": [[8.918, 8.432, 8.356], [3.416, 0.229, 12.214], [9.775, 1.052, 7.122], [7.993, 10.189, 10.149], [9.812, 8.31, 10.834], [5.685, 0.649, 11.043], [4.837, 8.443, 7.954], [8.416, 5.56, 14.338], [6.283, 1.078, 8.57], [0.777, 1.049, 6.535], [6.518, 7.743, 11.884], [5.702, 6.305, 5.526], [1.016, 0.087, 10.905], [4.803, 6.543, 9.919], [7.134, 6.383, 6.398], [1.754, 10.452, 12.389], [3.78, 4.45, 5.271], [2.109, 9.531, 5.41], [1.842, 8.138, 6.252], [5.511, 2.351, 7.924], [10.168, 7.273, 13.555], [2.535, 3.349, 7.224], [4.111, 5.93, 5.922], [7.872, 3.859, 10.336], [6.579, 3.515, 7.702], [1.702, 8.889, 12.775], [0.489, 1.292, 9.976], [3.805, 4.81, 11.621], [8.663, 7.184, 14.074], [8.57, 8.65, 9.927], [4.159, 5.885, 7.545], [8.142, 3.76, 7.424], [2.794, 3.078, 8.794], [10.225, 3.596, 11.983], [2.254, 5.08, 11.054], [9.318, 4.288, 14.83], [8.94, 2.442, 6.823], [2.239, 0.499, 6.108], [9.228, 8.556, 6.766], [8.087, 7.658, 5.996], [5.133, 6.892, 8.389], [8.111, 5.044, 6.398], [3.501, 2.99, 5.96], [4.367, 2.756, 8.993], [4.866, 2.257, 6.45], [10.27, 2.303, 11.028], [2.849, 6.98, 5.603], [6.385, 4.497, 10.517], [3.508, 9.333, 8.284], [3.264, 0.193, 7.39], [6.653, 6.576, 7.94], [2.259, 8.384, 7.82], [7.25, 7.782, 10.436], [1.741, 6.574, 11.126], [1.22, 4.221, 12.005], [4.492, 10.061, 11.22], [0.204, 7.961, 6.308], [2.326, 4.423, 9.576], [7.607, 2.266, 10.561], [5.84, 6.311, 12.265], [5.291, 8.832, 11.967], [1.242, 0.901, 13.538], [8.663, 4.085, 8.934], [6.938, 0.888, 10.039], [3.712, 9.694, 9.847], [8.931, 4.441, 11.427], [5.191, 5.453, 11.058], [1.835, 1.909, 9.328], [9.83, 3.387, 13.546], [9.102, 10.183, 6.513], [2.8, 1.732, 5.178], [9.939, 0.973, 8.742], [10.354, 8.003, 24.396], [5.13, 10.462, 21.215], [1.553, 0.164, 21.172], [6.853, 2.755, 24.398], [1.566, 5.195, 21.204], [1.606, 4.048, 24.77], [3.353, 1.28, 23.009], [8.618, 1.522, 17.636], [10.352, 9.254, 22.812], [3.353, 2.754, 24.396], [6.617, 1.147, 17.636], [0.108, 9.006, 20.712], [1.865, 8.234, 20.278], [8.549, 6.189, 19.474], [8.604, 1.609, 24.822], [3.353, 6.531, 23.01], [6.854, 6.53, 23.01], [8.602, 9.298, 24.77], [8.604, 5.418, 23.298], [8.537, 10.213, 21.094], [10.354, 6.532, 23.006], [1.602, 1.607, 24.82], [7.335, 8.424, 17.152], [9.822, 7.258, 20.472], [2.996, 0.136, 18.908], [0.034, 3.962, 20.701], [3.354, 8.004, 24.397], [5.103, 1.608, 24.822], [10.339, 10.221, 19.082], [3.682, 5.37, 18.98], [10.353, 1.281, 23.01], [9.93, 4.634, 18.803], [4.797, 2.869, 20.492], [5.104, 6.858, 24.822], [9.79, 3.181, 17.367], [6.852, 9.253, 22.814], [10.352, 4.005, 22.816], [7.616, 7.934, 13.037], [6.636, 9.236, 20.682], [1.361, 1.208, 19.209], [6.855, 8.003, 24.397], [5.794, 7.264, 17.469], [6.796, 4.929, 19.082], [5.099, 4.048, 24.771], [8.6, 4.05, 24.772], [8.29, 7.972, 15.421], [6.854, 1.281, 23.01], [0.886, 2.054, 17.406], [8.606, 6.857, 24.822], [5.103, 0.167, 23.297], [4.763, 8.257, 20.006], [7.178, 1.953, 19.684], [3.353, 4.004, 22.812], [3.373, 4.231, 20.604], [6.583, 3.623, 20.647], [1.602, 0.168, 23.295], [5.156, 5.344, 21.177], [5.103, 5.418, 23.298], [5.102, 9.298, 24.77], [8.602, 0.169, 23.297], [6.853, 4.003, 22.814], [0.044, 4.505, 15.878], [3.317, 9.566, 20.557], [1.601, 9.298, 24.768], [8.81, 7.348, 17.914], [8.624, 4.766, 21.121], [3.353, 9.252, 22.813], [10.353, 2.754, 24.398], [5.312, 6.452, 19.318], [1.602, 5.418, 23.298], [1.602, 6.858, 24.822], [7.136, 9.831, 18.805], [0.57, 7.702, 11.99], [8.759, 0.847, 19.552], [6.752, 10.167, 16.279], [1.365, 6.706, 17.774], [5.408, 2.156, 16.64], [5.805, 4.799, 15.841], [1.878, 2.975, 20.021], [7.502, 1.142, 13.73], [8.407, 3.318, 15.76], [0.015, 10.015, 15.75], [4.128, 9.588, 15.05], [10.008, 2.157, 20.004], [2.486, 3.028, 14.748], [7.062, 7.322, 20.243]]}, "structure_after_r2SCAN": {"cell_angstrom": [10.5, 10.5, 30.0], "elements": "O O Si O O O O O O O Si O O O Si Si O O Si Si O O Si Si O O Si O Si Si O Si Si Si Si Si O Si Si O Si O Si O O O O O Si O O O O O O Si O O O O O O O Si O O Si O O O O O Hf O O Hf O O O O O Hf Hf Hf O Hf O O O O Hf O O O Hf O O Hf Hf O O O O O O O Hf O O O Hf Hf Hf O O O O O O O O Hf O O O Hf Hf Hf O Hf O Hf O O Hf O O O O Hf Hf Hf O O Ga Ga O Cs O Cs O Cs O Cs Cs O Cs O", "tags": "01011101001011010000100101111100011100000000010100001111011111011111100021121221221111222221221111221121121221112112212122112112122221121122122111111111111111", "positions_angstrom": [[8.918, 8.432, 8.356], [3.417, 0.134, 12.235], [9.775, 1.052, 7.122], [7.944, 10.18, 10.142], [9.835, 8.443, 10.808], [5.646, 0.646, 11.042], [4.837, 8.443, 7.954], [8.609, 5.54, 14.565], [6.283, 1.078, 8.57], [0.777, 1.049, 6.535], [6.569, 7.668, 11.915], [5.702, 6.305, 5.526], [1.013, 0.122, 10.91], [4.811, 6.553, 9.916], [7.134, 6.383, 6.398], [1.756, 10.442, 12.391], [3.78, 4.45, 5.271], [2.109, 9.531, 5.41], [1.842, 8.138, 6.252], [5.511, 2.351, 7.924], [10.256, 6.816, 13.136], [2.535, 3.349, 7.224], [4.111, 5.93, 5.922], [7.846, 3.85, 10.326], [6.579, 3.515, 7.702], [1.571, 8.896, 12.794], [0.487, 1.322, 9.978], [3.778, 4.808, 11.567], [8.91, 7.058, 13.957], [8.558, 8.662, 9.919], [4.159, 5.885, 7.545], [8.142, 3.76, 7.424], [2.794, 3.078, 8.794], [10.2, 3.68, 11.959], [2.259, 5.149, 10.953], [9.553, 4.237, 14.921], [8.94, 2.442, 6.823], [2.239, 0.499, 6.108], [9.228, 8.556, 6.766], [8.087, 7.658, 5.996], [5.133, 6.892, 8.389], [8.111, 5.044, 6.398], [3.501, 2.99, 5.96], [4.367, 2.756, 8.993], [4.866, 2.257, 6.45], [10.286, 2.369, 11.008], [2.849, 6.98, 5.603], [6.345, 4.466, 10.461], [3.508, 9.333, 8.284], [3.264, 0.193, 7.39], [6.653, 6.576, 7.94], [2.259, 8.384, 7.82], [7.308, 7.725, 10.463], [1.871, 6.68, 10.908], [1.164, 4.374, 11.895], [4.513, 10.001, 11.242], [0.204, 7.961, 6.308], [2.321, 4.443, 9.508], [7.606, 2.256, 10.558], [5.844, 6.249, 12.251], [5.369, 8.788, 11.951], [1.237, 0.94, 13.497], [8.663, 4.085, 8.934], [6.9, 0.893, 10.057], [3.717, 9.662, 9.856], [8.869, 4.468, 11.423], [5.181, 5.436, 11.03], [1.841, 1.913, 9.326], [9.866, 3.405, 13.516], [9.102, 10.183, 6.513], [2.8, 1.732, 5.178], [9.939, 0.973, 8.742], [11.119, 7.915, 24.139], [5.896, 10.388, 20.957], [2.332, 0.097, 20.913], [7.618, 2.667, 24.141], [2.33, 5.109, 20.934], [2.372, 3.96, 24.513], [4.119, 1.192, 22.752], [9.486, 1.209, 17.312], [11.117, 9.166, 22.555], [4.119, 2.666, 24.139], [7.401, 1.147, 17.372], [0.897, 8.913, 20.479], [2.65, 8.139, 20.065], [9.309, 6.13, 19.176], [9.369, 1.521, 24.565], [4.119, 6.442, 22.753], [7.62, 6.442, 22.753], [9.367, 9.21, 24.513], [9.369, 5.329, 23.04], [9.304, 10.17, 20.84], [11.12, 6.444, 22.749], [2.368, 1.519, 24.563], [7.954, 8.389, 16.93], [10.571, 7.204, 20.185], [3.732, 0.009, 18.602], [0.803, 3.889, 20.452], [4.119, 7.916, 24.14], [5.868, 1.52, 24.565], [11.15, 10.121, 18.855], [4.46, 5.238, 18.723], [11.118, 1.193, 22.753], [10.73, 4.62, 18.593], [5.594, 2.78, 20.263], [5.869, 6.77, 24.565], [10.48, 3.003, 17.3], [7.618, 9.165, 22.557], [11.118, 3.917, 22.559], [7.676, 7.753, 13.075], [7.4, 9.152, 20.442], [2.14, 1.128, 18.941], [7.62, 7.914, 24.14], [6.473, 7.171, 17.243], [7.558, 4.874, 18.833], [5.865, 3.96, 24.514], [9.365, 3.962, 24.515], [8.942, 8.115, 15.164], [7.619, 1.192, 22.753], [1.684, 2.008, 17.15], [9.371, 6.769, 24.565], [5.869, 0.079, 23.04], [5.528, 8.189, 19.758], [8.009, 1.954, 19.335], [4.118, 3.916, 22.555], [4.149, 4.108, 20.358], [7.374, 3.564, 20.386], [2.368, 0.08, 23.038], [5.914, 5.26, 20.929], [5.868, 5.33, 23.041], [5.868, 9.21, 24.513], [9.367, 0.081, 23.04], [7.618, 3.915, 22.557], [0.468, 4.396, 15.727], [4.088, 9.493, 20.301], [2.367, 9.21, 24.511], [9.486, 7.324, 17.632], [9.381, 4.699, 20.87], [4.119, 9.164, 22.556], [11.119, 2.666, 24.141], [6.064, 6.368, 19.095], [2.368, 5.33, 23.041], [2.368, 6.769, 24.565], [7.906, 9.804, 18.576], [0.644, 7.686, 11.804], [9.521, 0.701, 19.237], [7.29, 10.116, 16.103], [2.169, 6.555, 17.575], [5.914, 2.03, 16.625], [6.0, 4.635, 15.75], [2.63, 2.844, 19.859], [8.668, 0.51, 13.42], [8.765, 3.283, 15.973], [0.797, 9.684, 15.84], [4.502, 10.455, 15.494], [10.732, 2.156, 19.506], [2.691, 3.164, 14.307], [7.817, 7.251, 19.991]]}, "run_times": ["melt and quench of 2 cells with the learned potential PET-MAD, 64 runs (158 atoms): 3,193 to 6,081 s each on 4 vCPUs (AMD EPYC).", "r²SCAN relaxation, 125 runs (158 atoms): 126 to 1,366 s each on 16 vCPUs (AMD EPYC, Intel Xeon).", "HSE06 single point, 4 runs (158 atoms): 643 to 978 s each on 16 vCPUs (AMD EPYC, Intel Xeon)."]}